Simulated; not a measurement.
{"formula": "CuS", "space_group": "Cmcm", "property": "optical response and colour of a metal", "method": {"name": "r²SCAN", "program": "dft", "known_error": "In our tests on 21 metals, its reflectance near 633 nm missed the measured one by 4 percentage points in the median, but by 19 to 28 in copper, TiN and AuAl₂, and in an earlier test by 38 in VN."}, "notes": ["The spectrum is that of independent particles, without local fields or spin–orbit coupling. The free electrons' damping isn't calculated, but taken as 0.1 eV. The transitions between bands are smeared by 0.1 eV, and their lifetimes, which would smooth peaks and dips, are left out.", "A reflectance is a flat surface's at normal incidence, and the colour is that of its mirror reflection in daylight. They and ε are means over polarisations. The film is free-standing and has that mean ε, and the sunlight is AM1.5G. The sphere is far smaller than the wavelength, and a value for a range is a mean over photon energy. The dip is the lowest clear local minimum from 390 to 750 nm, and its place is only rough.", "r²SCAN puts the filled d bands of Cu too high, so any transitions from them begin too low, in a true metal by some tenths of an eV.", "The lowest plasmon is taken as the first energy at which ε₁ rises through zero with an ε₂ under 2, or under 5 if that zero is sharp. The strongest peak of energy loss can lie far higher.", "The remaining notes are on the crystal's structure and ground state.", "A real form can lie above another if it is made at high pressure or temperature. DFT can also misrank two forms, as r²SCAN puts rutile above anatase, and hcp Co above bcc."], "caution": "The crystal's structure or ground state is in some doubt; see the notes after the results.", "structure": {"cell": {"a": 3.76, "b": 6.549, "c": 16.327}, "sites": [["Cu", "4c", 0, 0.1372, 0.25], ["Cu", "8f", 0, 0.1627, 0.6072], ["S", "4c", 0, 0.8055, 0.25], ["S", "8f", 0, 0.4967, 0.5644]], "relaxed_in": "r²SCAN", "starting_structure": "a measured one from the Crystallography Open Database"}, "values": {"unscreened_plasma_energy_of_free_electrons_eV": 3.42, "least_unscreened_plasma_energy_over_polarisations_eV": 1.38, "polarisation_of_plasmon_and_onset": "along a", "lowest_plasmon_eV": 1.79, "interband_onset_eV": null, "width_of_clear_window_above_plasmon_eV": 0.54, "reflectance_percent": {"450 nm": 29, "550 nm": 20, "633 nm": 12, "650 nm": 11}, "permittivity_at_633_nm": {"ε1": 4.6, "ε2": 1.5}, "dip_in_reflectance": {"wavelength_nm": 660, "reflectance_percent": 11}, "interband_ε2": {"0.5 eV": 12, "0.75 eV": 3.3, "1 eV": 3.7, "1.25 eV": 3.1, "1.5 eV": 2.9, "2 eV": 1.5, "3 eV": 5.4, "5 eV": 8.2}, "colour_CIELAB": {"L*": 51, "a*": -5, "b*": -15, "C*": 16}, "sunlight_absorbed_by_an_opaque_piece_percent": 60, "daylight_through_a_10_nm_film_percent": 70, "width_of_hyperbolic_range_eV": 1.0, "absorption_of_a_small_sphere_in_water_um2_per_um3": {"400 to 700 nm": 11, "700 to 1350 nm": 23}, "mean_interband_ε2_from_800_to_2500_nm": 4.0}, "measured": ["Measured on CuS (P63/mmc): plasma energy 4.5 eV (nanostructure, Drude fit).", "Measured on CuS (P63/mmc): plasma energy 4.02 eV (nanostructure, Drude fit)."], "ground_state": {"method": "r²SCAN", "program": "dft", "energy_above_hull_meV_per_atom": 8, "magnetic_order": "none"}, "notes_on_the_results": {"notes": ["The free electrons' plasma energy is 3.42 eV (4.1 along a, 4.1 along b and 1.4 along c). The plasmon is given for light polarised along a, where the crystal conducts best. With the transitions between bands, the lowest plasmon lies at 1.79 eV, where that polarisation's ε₁ rises through zero and ε₂, with the free electrons' part, is 0.77. By axis, the lowest plasmons are: 1.79 eV along a, 1.75 eV along b and none under 8 eV (a zero at 0.58 eV is too damped) along c.", "Up to 8 eV, the mean ε₂ of the transitions between bands has local peaks of 7.7 at 2.8 eV and 8.2 at 5.0 eV. For light polarised along a, the ε₂ of the transitions between bands is already over 1 at 0.3 eV, the lowest energy that is looked at, so no onset is given. But it falls under 1 higher up. Counting only energies below 5 eV, it stays there longest from 1.49 eV, and that stretch ends at 2.32 eV. It stays under 1 from the plasmon up to 2.32 eV, which is a clear window of 0.54 eV.", "At 633 nm, by axis, ε is 1.5 + 0.74i along a, 2.0 + 0.79i along b and 10 + 2.9i along c. Depending on the polarisation, it reflects 3% along a, 5% along b and 28% along c, a contrast of 25 points.", "Between 0.5 and 5 eV, a small sphere of it in water absorbs with its most prominent peak at 1.49 eV, where its cross-section for each volume is 64 μm² per μm³ and ε is −3.5 + 1.5i for the polarisation that absorbs most. The sphere's plasmon needs ε₁ near −3.5 and a small ε₂.", "From 0.70 eV to 1.70 eV the crystal is hyperbolic: ε₁ is negative for one polarisation and positive for another, and in both larger in size than ε₂. The loss matters least at 0.80 eV, where ε is −26 + 6.4i along a, −24 + 5.6i along b and 7.7 + 3.9i along c. Its lower end is set by the positive ε₁, and just beyond it ε is 4.0 + 4.0i along c. Its upper end is set by the negative ε₁, and just beyond it ε is −0.81 + 0.88i along a.", "The remaining notes are on the crystal's structure and ground state.", "The crystal lies 8 meV per atom above another structure of this formula, one from our own calculations in space group R-3m."]}, "run_times": {"this_property": ["r²SCAN single point with independent-particle optics (12 atoms, 432 k-points, 60 empty bands): 27 min on 4 vCPUs (AMD EPYC)."]}}